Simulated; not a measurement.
{"formula": "V3FeAs4", "space_group": "Pm", "property": "magnetic ground state among collinear orders", "method": {"name": "r²SCAN", "program": "dft", "known_error": "On metals of V to Ni other than oxides and halides in our tests, it told rightly whether a magnet has a net moment or is an antiferromagnet in 82 of 96, made strong magnets' net moments 14% too large on average, and gave moments to 13 of 22 that have no magnetic order. Its competing phases and elements may have used any of our builds. Put on one zero, their energies agreed within 0.13 meV per atom in nine of ten, but about one magnetic run in fifty ended in another state."}, "notes": ["The moments are spins alone, and a site's is that within a sphere whose radius is about 0.4 of its atom's shortest bond.", "A label such as V1 counts that element's sites, in the structure's order.", "r²SCAN puts the magnetic metals Cr, Fe and Co too low in energy beside many of their compounds, so one that has been made can seem unstable, most of all where that element is among its competing phases.", "Plain r²SCAN's moments in the antiferromagnetic metals that we tested were about right where the measured ones are large, but 1 to 2 μB too high where those are about 2 μB or less. Plain r²SCAN also gives moments, small or large, to many metals that have no magnetic order.", "r²SCAN's large moments on V made several metals' volumes over 5% too large in our tests."], "caution": "Some of these results are doubtful; see the notes after them.", "values": {"magnetic_order": "antiferromagnetic", "kind_of_order_is_decided_in_this_method": true, "net_moment_μB_per_formula_unit": 0.0, "site_moments_μB": {"V1": [1.58, -1.58], "V2": [1.67, -1.67], "V3": [1.47, -1.47], "Fe": [2.63, -2.63], "As1": [0.04, -0.04], "As2": [0.04, -0.04], "As3": [0.05, -0.05]}, "list_of_orders": [{"order": "the ground state's order (spins opposed in all of the V1–V2 pairs at 2.87 Å, none of the Fe–V3 pairs at 2.89 Å, none at 2.92 Å, half of the V2–V3 pairs at 3.18 Å, half of the Fe–V1 pairs at 3.19 Å and none of the V1–V1 pairs at 6.36 Å)", "energy_meV_per_magnetic_atom": -32}, {"order": "spins opposed in all of the V1–V2 pairs at 2.87 Å, none of the Fe–V3 pairs at 2.89 Å, none at 2.92 Å, half of the V2–V3 pairs at 3.18 Å, half of the Fe–V1 pairs at 3.19 Å and all of the V1–V1 pairs at 6.36 Å", "energy_meV_per_magnetic_atom": -24}, {"order": "spins opposed in all of the V1–V2 pairs at 2.87 Å, none of the Fe–V3 pairs at 2.89 Å, none at 2.92 Å, all of the V2–V3 pairs at 3.18 Å, all of the Fe–V1 pairs at 3.19 Å and all of the V1–V1 pairs at 6.36 Å", "energy_meV_per_magnetic_atom": -10.8}, {"order": "spins opposed in all of the V1–V2 pairs at 2.87 Å, none of the Fe–V3 pairs at 2.89 Å, none at 2.92 Å, all of the V2–V3 pairs at 3.18 Å, none of the Fe–V1 pairs at 3.19 Å and none of the V1–V1 pairs at 6.36 Å", "energy_meV_per_magnetic_atom": 0}, {"order": "Fe opposed to V (spins opposed in none of the V1–V2 pairs at 2.87 Å, all of the Fe–V3 pairs at 2.89 Å, all at 2.92 Å, none of the V2–V3 pairs at 3.18 Å, all of the Fe–V1 pairs at 3.19 Å and none of the V1–V1 pairs at 6.36 Å) (1.2 μB on V)", "energy_meV_per_magnetic_atom": 72}]}, "structure": {"cell": {"a": 5.72, "b": 3.493, "c": 6.386, "beta": 90.27}, "sites": [["V", "1a", 0, 0, 0], ["V", "1a", 0.5021, 0, 0.0697], ["V", "1b", 0.5083, 0.5, 0.4928], ["Fe", "1b", 0.0098, 0.5, 0.5744], ["As", "1a", 0.2814, 0, 0.7002], ["As", "1a", 0.8, 0, 0.3624], ["As", "1b", 0.2152, 0.5, 0.2107], ["As", "1b", 0.7175, 0.5, 0.8531]], "relaxed_in": "r²SCAN", "starting_structure": "a calculated one from the Open Quantum Materials Database"}, "ground_state": {"method": "r²SCAN", "program": "dft", "energy_above_hull_meV_per_atom": 38}, "notes_on_the_results": {"notes": ["By their coarse meshes of k-points, the list's energies can be several meV off.", "Spins are opposed in all of the V1–V2 pairs at 2.88 Å and in all at 2.90 Å.", "This is the lowest state found from 43 collinear starts. The list's distances and energies, per V or Fe atom, are from rougher runs with fewer k-points, on the structure relaxed from parallel spins. With the two compared states relaxed and with the full k-points, this state lies 43 meV per V or Fe atom below the state that parallel spins led to. Some spins of a parallel start turned over by themselves, so there is no relaxed parallel state to compare with. The list leaves out further states, from −2.6 up.", "In its magnetic order, a distortion strains the crystal by up to 0.3% and shifts atoms by up to 0.03 Å, which is averaged out in the structure that is given."]}}